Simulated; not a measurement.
{"formula": "Ti5VRu6", "space_group": "Immm", "property": "relaxed structure and formation energy", "method": {"name": "r²SCAN", "program": "dft", "known_error": "On alloys and other crystals with few anions or none in our tests, it missed measured formation enthalpies by 0.05 eV per atom and volumes by 1.5% on average. Its competing phases and elements may have used any of our builds. Put on one zero, their energies agreed within 0.13 meV per atom in nine of ten, but about one magnetic run in fifty ended in another state."}, "notes": ["A learned potential took the relaxation's first steps, and DFT finished it. No distortion of lower symmetry was looked for, except any that an order of spins or orbitals brings, so the crystal may be unstable against one.", "The hull is built from a list of measured and predicted phases of these elements, in the same method. Most of those were relaxed by a learned potential and then loosely by DFT, which in a few left the potential's cell as it was.", "In our tests the cohesive energies of 22 transition metals missed by 0.4 eV per atom on average, and a compound carries its elements' errors in proportion.", "The states at the Fermi level are averaged over about 0.1 eV.", "A label such as Ti1 counts that element's sites, in the structure's order.", "The formation energy is relative to ω-Ti (lower in r²SCAN than its usual form), bcc V and hcp Ru.", "Our list of phases has no other structure of this formula, so none was compared."], "values": {"formation_energy_eV_per_atom": -0.745, "energy_above_hull_meV_per_atom": 8, "cohesive_energy_eV_per_atom": 6.23, "band_gap_eV": 0.0, "states_at_fermi_level_per_eV_per_atom": 0.32, "unenhanced_sommerfeld_coefficient_mJ_per_K2_per_mol_of_atoms": 0.76, "density_g_per_cm3": 8.73, "volume_Å3_per_atom": 14.22, "magnetic_order": "none", "list_of_orders": [{"order": "spins opposed in none of the V–V pairs at 4.32 Å, all at 6.10 Å and 2/3 at 7.48 Å (0.5 μB on V)", "energy_meV_per_magnetic_atom": -4.1}, {"order": "spins opposed in none of the V–V pairs at 4.32 Å, none at 6.10 Å and 2/3 at 7.48 Å (0.3 μB on V)", "energy_meV_per_magnetic_atom": -1.8}, {"order": "no moments", "energy_meV_per_magnetic_atom": 0}, {"order": "spins opposed in all of the V–V pairs at 4.32 Å, all at 6.10 Å and 1/3 at 7.48 Å (0.4 μB on V)", "energy_meV_per_magnetic_atom": 0.8}], "dimensions_of_bonding": 3, "is_polar": false, "nearest_neighbours_Å": {"Ti–Ru": 2.62, "V–Ru": 2.62}, "neighbours": {"Ti1": "8 Ru (4 at 2.63 and 4 at 2.65 Å), 2 V at 3.05 Å and 4 Ti at 3.06 Å", "Ti2": "8 Ru (2 at 2.62, 4 at 2.64 and 2 at 2.68 Å), 2 V at 3.04 Å and 4 Ti (2 at 3.05 and 2 at 3.06 Å)", "Ti3": "8 Ru (6 at 2.65 and 2 at 2.66 Å) and 6 Ti (2 at 3.05 and 4 at 3.06 Å)", "V": "8 Ru (4 at 2.62 and 4 at 2.63 Å) and 6 Ti (4 at 3.04 and 2 at 3.05 Å)", "Ru1": "6 Ti (2 at 2.62, 2 at 2.65 and 2 at 2.66 Å), 2 V at 2.63 Å and 6 Ru (1 at 3.02, 4 at 3.04 and 1 at 3.08 Å)", "Ru2": "1 V at 2.62 Å, 7 Ti at 2.63 to 2.68 Å and 6 Ru (3 at 3.04, 1 at 3.07 and 2 at 3.08 Å)"}, "lowest_mixture_of_other_formulas": [{"formula": "TiRu", "space_group": "Pm-3m", "share_of_atoms": 0.833, "formation_energy_eV_per_atom": -0.839, "structure_is_from": "the Materials Project"}, {"formula": "V5Ru3", "space_group": "Cmmm", "share_of_atoms": 0.083, "formation_energy_eV_per_atom": -0.367, "structure_is_from": "Alexandria"}, {"formula": "V3Ru5", "space_group": "Pbam", "share_of_atoms": 0.083, "formation_energy_eV_per_atom": -0.29, "structure_is_by_analogy": true}], "energy_above_that_mixture_meV_per_atom": 8}, "structure": {"cell": {"a": 4.316, "b": 6.105, "c": 12.948}, "sites": [["Ti", "2a", 0, 0, 0], ["Ti", "4i", 0, 0, 0.3349], ["Ti", "4j", 0.5, 0, 0.1672], ["V", "2d", 0.5, 0, 0.5], ["Ru", "4h", 0, 0.2476, 0.5], ["Ru", "8l", 0, 0.2513, 0.1653]], "relaxed_in": "r²SCAN", "before_relaxation": {"source": "a calculated one from the Alexandria database", "space_group": "Immm", "cell": {"a": 4.346, "b": 6.128, "c": 13.025}, "sites": [["Ti", "2a", 0, 0, 0], ["Ti", "4i", 0, 0, 0.3351], ["Ti", "4j", 0.5, 0, 0.1672], ["V", "2d", 0.5, 0, 0.5], ["Ru", "4h", 0, 0.2482, 0.5], ["Ru", "8l", 0, 0.251, 0.1656]]}}, "notes_on_the_results": {"notes": ["The relaxed crystal is itself among the listed phases, one from Alexandria.", "This is the lowest state found from seven collinear starts. The list's distances and energies, per V, are from rougher runs with fewer k-points, on the structure relaxed from parallel spins. With the two compared states relaxed and with the full k-points, the best magnetic state is antiferromagnetic, with moments of up to 0.6 μB, and lies 2.0 meV per V higher."]}, "run_times": {"relaxation_and_ground_state": ["The learned potential PET-OMat, first guess at the structure, which DFT may not use (12 atoms): 8 s on 4 vCPUs (AMD EPYC).", "r²SCAN single point, 8 runs (12 atoms): from 11 s (256 k-points, light settings) to 31 s (192 k-points, spin-polarised, light settings) on 4 vCPUs (AMD EPYC), summing to 2.4 min.", "r²SCAN single point, 9 runs: from 9 s (12 atoms, 540 k-points) to 79 s (24 atoms, 288 k-points, spin-polarised) on 16 vCPUs (AMD EPYC), summing to 4.4 min.", "r²SCAN relaxation, 3 runs: from 13 s (12 atoms, 240 k-points, 4 steps) to 1.8 min (24 atoms, 135 k-points, spin-polarised, 6 steps) on 16 vCPUs (AMD EPYC), summing to 2.2 min.", "r²SCAN single point with band energies (12 atoms, 243 k-points, bands at 220 k-points): 11 s on 16 vCPUs (AMD EPYC).", "Together these used 2.0 vCPU-hours."]}}